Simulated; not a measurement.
{"formula": "MgGa3Al", "space_group": "Cmce", "property": "Bader charges", "method": {"name": "r²SCAN, with Bader's analysis of the density", "program": "our DFT code", "known_error": "In our tests on over 100 crystals, our DFT code's and VASP's mean charges of an element differed by 0.01 e in the median, and by about 0.3 e at most, in perchlorates, where our DFT code's match a calculation with all the electrons."}, "notes": ["Sites are numbered by element in the order of the structure's list, and are given only where an element's atoms differ by 0.05 e or more.", "A Bader charge is not an oxidation state: in a salt it's usually smaller, and in an alloy it also counts how the atoms share the space.", "Our own script averages the atoms' charges, and gives any maximum of the density on a bond between two like atoms of a non-metal or metalloid to those atoms.", "Electrons between the atoms, as in an electride, count as an atom's unless the density has a maximum there."], "values": {"mean_charges_e": {"Mg": 1.55, "Ga": -0.71, "Al": 0.59}, "charges_of_unlike_sites_e": {"Ga1": -0.95, "Ga2": -0.6}, "mean_basin_volumes_Å3": {"Mg": 6.7, "Ga": 23.0, "Al": 15.7}}, "structure": {"cell": {"a": 9.258, "b": 10.587, "c": 7.476}, "sites": [["Mg", "8f", 0, 0.2264, 0.1011], ["Ga", "8f", 0, 0.0373, 0.8356], ["Ga", "16g", 0.1666, 0.1071, 0.3926], ["Al", "8e", 0.25, 0.3612, 0.25]], "relaxed_in": "r²SCAN", "starting_structure": "a calculated one from the Alexandria database"}, "ground_state": {"method": "r²SCAN", "program": "our DFT code", "energy_above_hull_meV_per_atom": 112, "magnetic_order": "none"}, "run_times": {"this_property": ["Our DFT code, r²SCAN single point with Bader charges (20 atoms, 240 k-points): 32 s on 16 vCPUs (Intel Xeon)."]}}